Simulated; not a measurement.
{"material": "amorphous SiO₂/largely crystalline HfO₂ with an oxide layer of 75% Nd and 25% Dy", "family": "dipole layers between amorphous silica and largely crystalline hafnia", "design": {"dopant": "Dy", "codopant": "Nd", "share": 75}, "added_cations_1e14_per_cm2": {"Dy": 1.81, "Nd": 5.44}, "method": "Learned potentials made this structure. NEP89 quenched the two films, and PET-MAD relaxed them, and then, with every mass set to 25 u, melted the middle of the stack at 5000 K, held it at 3200 K for 4.5 ps, cooled it to 1400 K in 9 ps and then to 100 K, and relaxed it. r²SCAN in our DFT code at 500 eV (PAW, Γ point, dipole correction) then relaxed it for up to 12 steps, towards 0.12 eV/Å. Atoms tagged 0 stayed where the potentials put them, and those tagged 2 moved as one body. The undoped stacks' and crystalline oxides' values were calculated beforehand in our DFT code, with the same PAW files. A threshold shift is the vacuum step of a blank, which is the same stack with a layer of HfO₂, less this stack's. The learned potential is poor for open 4f shells, so it melted Y in place of Dy, and only the DFT relaxation tells the two apart. There Dy is trivalent, with its 4f electrons held in the core, so their levels are left out of the gap. The learned potential is poor for open 4f shells, so it melted La in place of Nd, and only the DFT relaxation tells the two apart. There Nd is trivalent, with its 4f electrons held in the core, so their levels are left out of the gap.", "check_against_measurements": "This method missed its check: for six elements, differences between mean shifts were 0.32 V off, where 0.25 was allowed and predicting no change gives 0.44. That supports a large change's direction, and not its size. The other quantities are unchecked. Measured with Dy alone, in other stacks: about −0.25 V from a 1 nm cap, of which an unknown share reached the interface (Van Elshocht et al., Journal of Vacuum Science and Technology B 27, 209, 2009). No measured shift was compared for Nd.", "limits": "There is no silicon channel, gate metal or fixed charge, and the layer was put at the interface by hand. The potentials have no explicit long-range electrostatics. PET-MAD's energies favour large dipoles more than r²SCAN's do, so it probably exaggerates differences between layers. The slab's free faces can set its gap. The melt's height is fixed by an assumed volume for each oxide, which the added thickness mostly repeats.", "note": "This is one small glass. Its step scatters from glass to glass by 0.6 to 1.2 V, depending on the layer, so only the mean of many is a prediction. A state's shares are as our DFT code divides it among the atoms, and another division would give other shares.", "caution": "Some of these results are doubtful; see the notes after them.", "zero_of_the_shifts": "The blank only adds HfO₂ to HfO₂, which should shift nothing, yet its vacuum step lies 0.26 ± 0.05 V from that of the stack with no layer, for an unknown cause. So the zero of these shifts is unsure by about that much, and those from the blank were mostly more negative than the measured ones.", "threshold_shift_of_all_cells_V": {"mean": -0.584, "standard_error": 0.072, "cells": 128, "mean_from_the_stack_with_no_layer": -0.319}, "r2SCAN": {"vacuum_step_hafnia_less_silica_eV": -0.142, "slab_gap_eV": 3.953, "highest_filled_state_shares": {"Si": 0.0, "O": 0.95, "Hf": 0.04, "Nd": 0.0, "Dy": 0.0}, "lowest_empty_state_shares": {"Si": 0.05, "O": 0.6, "Hf": 0.07, "Nd": 0.25, "Dy": 0.03}, "threshold_shift_V": -0.819, "largest_force_left_eV_per_angstrom": 0.335, "dopants": {"Dy": {"effective_coordination_number": 5.21, "oxygen_bond_angstrom": 2.234, "share_of_its_oxygens_on_Si": 0.27, "share_of_its_oxygens_on_Hf": 0.73}, "Nd": {"effective_coordination_number": 5.37, "oxygen_bond_angstrom": 2.368, "share_of_its_oxygens_on_Si": 0.33, "share_of_its_oxygens_on_Hf": 0.81}}, "Si_O_Si_bridges": 42, "oxygens_on_one_Si": 12, "O_O_bonds": 0}, "structure_from_the_learned_potentials": {"cell_angstrom": [10.5, 10.5, 29.0], "elements": "Si O Si O O Si Si O Si O O O O Si O Si O O O O Si O Si O O Si Si Si O O O O Si O O Si O O O Si O O O Si O Si O O O O O O O Si Si O O O O O O O Si Si Si O Si O O Si O O Hf Hf Hf Hf Hf O O O Hf Hf O Hf Hf O O O O O O Hf O O O O O O Hf Hf O Hf O O O O O O Hf O O O Hf O Hf O Hf Hf O O O O O Hf O Hf O O O O O Hf Hf O Hf Hf O O O O O O O O O O O O Nd O O Nd Dy O O Nd Dy Nd Nd Nd O O O O", "tags": "11110010100100000000010111100001010100101010001010110011000111111111001122212222211122112112121211111212111212122212112122121212122112212111212211111111111111111111", "positions_angstrom": [[7.045, 4.735, 8.948], [8.608, 1.444, 14.279], [0.572, 1.946, 11.16], [1.84, 9.427, 12.903], [0.617, 8.298, 5.604], [5.634, 7.336, 8.285], [3.455, 6.128, 15.501], [6.863, 6.361, 8.734], [1.353, 8.425, 11.704], [8.092, 10.269, 7.681], [0.619, 5.64, 5.74], [5.014, 8.032, 9.62], [3.835, 1.949, 5.114], [0.667, 4.243, 6.57], [4.625, 6.351, 7.459], [8.202, 0.136, 6.086], [4.425, 3.103, 7.356], [7.179, 9.641, 5.274], [0.771, 4.534, 8.168], [8.822, 2.155, 8.315], [4.677, 1.736, 8.194], [3.974, 4.146, 11.446], [8.435, 2.931, 6.948], [2.856, 9.732, 9.452], [8.264, 7.55, 11.364], [2.39, 4.494, 11.298], [4.888, 3.063, 10.629], [1.352, 7.004, 6.2], [7.817, 1.752, 5.963], [5.42, 7.312, 5.113], [9.778, 3.491, 6.248], [0.595, 9.055, 10.406], [3.579, 0.453, 5.757], [4.527, 6.843, 14.498], [2.006, 3.444, 6.137], [3.806, 8.836, 10.444], [9.753, 10.49, 5.606], [1.272, 7.04, 7.834], [2.775, 7.816, 11.206], [5.799, 8.831, 5.679], [4.693, 9.521, 11.58], [2.869, 7.014, 5.652], [1.654, 3.098, 10.957], [7.788, 0.97, 8.729], [6.238, 1.427, 8.518], [0.658, 9.84, 6.102], [5.776, 4.031, 9.64], [2.009, 0.063, 5.547], [10.238, 6.419, 9.858], [0.725, 9.852, 7.711], [7.915, 0.379, 10.199], [0.742, 1.176, 12.583], [3.978, 0.544, 7.335], [3.627, 3.347, 5.96], [9.602, 6.716, 11.321], [0.781, 0.995, 9.847], [5.976, 8.555, 7.272], [4.214, 4.76, 5.361], [7.401, 4.099, 7.471], [8.219, 4.537, 10.057], [0.278, 7.376, 12.3], [4.031, 2.064, 9.648], [8.692, 3.959, 11.496], [1.011, 5.903, 8.992], [1.062, 0.144, 13.793], [1.842, 5.051, 12.669], [1.24, 10.052, 9.262], [9.543, 5.244, 12.144], [4.566, 9.791, 5.196], [4.319, 6.324, 5.856], [9.612, 2.66, 11.246], [2.192, 5.513, 10.025], [6.912, 4.407, 22.356], [9.499, 2.654, 23.454], [4.249, 9.656, 23.447], [8.178, 6.21, 16.873], [9.501, 9.654, 23.452], [8.352, 0.908, 23.88], [5.503, 6.155, 21.871], [2.781, 6.156, 22.067], [1.665, 4.407, 22.358], [0.151, 6.309, 19.588], [1.058, 4.308, 19.912], [2.388, 0.443, 17.098], [9.498, 6.153, 23.454], [5.543, 4.41, 23.83], [9.605, 8.095, 19.58], [1.228, 2.058, 17.837], [0.292, 7.909, 23.82], [0.983, 9.519, 17.85], [6.671, 0.803, 20.207], [1.665, 7.907, 22.35], [9.378, 5.564, 18.225], [8.351, 4.407, 23.882], [7.555, 4.678, 15.695], [0.292, 4.402, 23.828], [9.536, 0.439, 19.462], [1.488, 0.906, 20.3], [0.257, 2.389, 19.624], [5.847, 1.028, 16.704], [4.292, 7.704, 19.553], [6.914, 7.902, 22.352], [6.029, 2.242, 14.761], [2.778, 2.659, 22.07], [3.936, 1.662, 17.077], [1.89, 6.388, 15.036], [6.679, 8.153, 20.158], [0.254, 2.649, 21.872], [7.143, 2.679, 19.523], [8.033, 6.153, 22.06], [3.323, 9.985, 18.817], [5.499, 2.665, 21.871], [6.915, 0.907, 22.352], [2.778, 9.658, 22.059], [0.487, 9.648, 19.809], [5.541, 0.908, 23.819], [7.018, 1.67, 13.13], [2.823, 7.988, 18.243], [8.352, 7.9, 23.88], [6.881, 4.513, 20.254], [8.028, 2.659, 22.066], [3.102, 7.911, 23.877], [5.711, 10.055, 15.305], [4.249, 2.658, 23.457], [1.624, 7.872, 20.182], [1.663, 0.907, 22.353], [2.92, 8.984, 16.333], [3.102, 0.905, 23.878], [4.25, 4.805, 19.305], [0.251, 9.658, 21.866], [5.543, 7.907, 23.823], [5.094, 9.574, 19.812], [0.39, 5.307, 14.054], [3.101, 4.41, 23.887], [4.25, 6.157, 23.456], [5.666, 6.118, 19.634], [5.501, 9.653, 21.864], [3.653, 6.515, 17.06], [7.002, 10.163, 12.895], [6.435, 2.698, 17.738], [0.258, 6.152, 21.873], [0.145, 3.732, 15.038], [0.292, 0.902, 23.826], [8.025, 9.654, 22.07], [8.558, 8.235, 16.84], [1.288, 6.647, 17.979], [5.91, 9.986, 18.076], [9.583, 6.49, 15.07], [5.809, 4.538, 14.343], [6.529, 6.342, 17.887], [3.798, 4.527, 15.512], [8.933, 2.715, 16.217], [8.039, 9.492, 18.688], [8.977, 2.902, 18.88], [5.642, 2.171, 11.703], [0.459, 8.04, 16.074], [6.908, 9.223, 11.031], [4.106, 9.168, 14.173], [2.979, 4.035, 17.809], [8.082, 9.666, 14.938], [2.11, 0.595, 14.938], [7.923, 0.574, 16.79], [7.582, 3.653, 12.607], [10.39, 9.807, 14.505]]}, "structure_after_r2SCAN": {"cell_angstrom": [10.5, 10.5, 29.0], "elements": "Si O Si O O Si Si O Si O O O O Si O Si O O O O Si O Si O O Si Si Si O O O O Si O O Si O O O Si O O O Si O Si O O O O O O O Si Si O O O O O O O Si Si Si O Si O O Si O O Hf Hf Hf Hf Hf O O O Hf Hf O Hf Hf O O O O O O Hf O O O O O O Hf Hf O Hf O O O O O O Hf O O O Hf O Hf O Hf Hf O O O O O Hf O Hf O O O O O Hf Hf O Hf Hf O O O O O O O O O O O O Nd O O Nd Dy O O Nd Dy Nd Nd Nd O O O O", "tags": "11110010100100000000010111100001010100101010001010110011000111111111001122212222211122112112121211111212111212122212112122121212122112212111212211111111111111111111", "positions_angstrom": [[7.079, 4.744, 8.948], [8.627, 1.778, 14.029], [0.633, 2.104, 10.985], [1.924, 9.514, 12.876], [0.617, 8.298, 5.604], [5.634, 7.336, 8.285], [3.662, 6.47, 15.214], [6.863, 6.361, 8.734], [1.377, 8.529, 11.68], [8.092, 10.269, 7.681], [0.619, 5.64, 5.74], [4.988, 8.038, 9.594], [3.835, 1.949, 5.114], [0.667, 4.243, 6.57], [4.625, 6.351, 7.459], [8.202, 0.136, 6.086], [4.425, 3.103, 7.356], [7.179, 9.641, 5.274], [0.771, 4.534, 8.168], [8.822, 2.155, 8.315], [4.677, 1.736, 8.194], [4.025, 4.16, 11.409], [8.435, 2.931, 6.948], [2.866, 9.782, 9.418], [8.276, 7.533, 11.283], [2.479, 4.601, 11.171], [4.91, 3.048, 10.612], [1.352, 7.004, 6.2], [7.817, 1.752, 5.963], [5.42, 7.312, 5.113], [9.778, 3.491, 6.248], [0.596, 9.2, 10.42], [3.579, 0.453, 5.757], [4.754, 7.24, 14.261], [2.006, 3.444, 6.137], [3.809, 8.876, 10.406], [9.753, 10.49, 5.606], [1.272, 7.04, 7.834], [2.759, 7.874, 11.15], [5.799, 8.831, 5.679], [4.712, 9.578, 11.526], [2.869, 7.014, 5.652], [1.653, 3.293, 10.735], [7.788, 0.97, 8.729], [6.238, 1.427, 8.518], [0.658, 9.84, 6.102], [5.846, 3.994, 9.652], [2.009, 0.063, 5.547], [10.36, 6.424, 9.891], [0.725, 9.852, 7.711], [7.964, 0.394, 10.184], [0.985, 1.353, 12.369], [3.978, 0.544, 7.335], [3.627, 3.347, 5.96], [9.639, 6.746, 11.301], [0.832, 1.124, 9.696], [5.976, 8.555, 7.272], [4.214, 4.76, 5.361], [7.401, 4.099, 7.471], [8.301, 4.602, 9.996], [0.287, 7.486, 12.267], [4.022, 2.076, 9.632], [8.713, 4.012, 11.455], [1.083, 5.902, 8.974], [1.326, 0.424, 13.626], [1.893, 5.224, 12.486], [1.255, 10.131, 9.238], [9.56, 5.295, 12.139], [4.566, 9.791, 5.196], [4.319, 6.324, 5.856], [9.654, 2.734, 11.191], [2.381, 5.594, 9.87], [7.233, 4.876, 21.948], [9.82, 3.123, 23.047], [4.57, 10.125, 23.039], [8.419, 6.688, 16.6], [9.822, 10.123, 23.044], [8.673, 1.376, 23.472], [5.824, 6.624, 21.464], [3.102, 6.625, 21.659], [1.986, 4.876, 21.95], [0.374, 6.784, 19.246], [1.366, 4.772, 19.484], [2.624, 0.853, 16.788], [9.819, 6.622, 23.046], [5.864, 4.879, 23.423], [9.896, 8.596, 19.272], [1.537, 2.499, 17.473], [0.613, 8.378, 23.413], [1.132, 10.063, 17.42], [6.976, 1.231, 19.775], [1.986, 8.376, 21.943], [9.515, 6.016, 18.016], [8.672, 4.876, 23.474], [7.809, 5.154, 15.401], [0.613, 4.871, 23.42], [9.834, 0.947, 19.189], [1.817, 1.386, 19.895], [0.552, 2.855, 19.224], [6.055, 1.529, 16.501], [4.567, 8.092, 19.219], [7.235, 8.371, 21.944], [6.199, 2.847, 14.762], [3.099, 3.128, 21.663], [4.166, 2.111, 16.917], [2.106, 6.75, 14.747], [6.966, 8.624, 19.77], [0.575, 3.118, 21.464], [7.471, 3.135, 19.188], [8.354, 6.622, 21.653], [3.522, 10.342, 18.443], [5.82, 3.134, 21.463], [7.236, 1.376, 21.945], [3.099, 10.126, 21.651], [0.802, 10.136, 19.415], [5.862, 1.377, 23.412], [6.855, 1.743, 13.202], [3.085, 8.335, 17.927], [8.673, 8.369, 23.472], [7.224, 4.985, 19.86], [8.349, 3.128, 21.658], [3.423, 8.38, 23.47], [5.918, 10.876, 14.786], [4.57, 3.127, 23.049], [1.917, 8.332, 19.787], [1.984, 1.376, 21.945], [3.146, 9.294, 16.015], [3.423, 1.374, 23.47], [4.566, 5.173, 18.947], [0.572, 10.127, 21.459], [5.864, 8.376, 23.416], [5.354, 9.957, 19.437], [0.56, 5.601, 13.943], [3.422, 4.879, 23.48], [4.571, 6.626, 23.049], [5.928, 6.501, 19.234], [5.822, 10.122, 21.456], [3.825, 6.79, 16.791], [7.198, 10.183, 12.811], [6.707, 3.204, 17.436], [0.579, 6.621, 21.466], [0.327, 4.063, 14.98], [0.613, 1.371, 23.418], [8.346, 10.123, 21.662], [8.874, 8.689, 16.594], [1.436, 7.151, 17.601], [6.104, 10.324, 17.666], [9.8, 6.884, 14.863], [6.068, 4.969, 14.074], [6.68, 6.862, 17.447], [4.006, 4.878, 15.174], [8.944, 3.167, 15.94], [8.311, 9.996, 18.442], [9.267, 3.33, 18.424], [5.605, 2.081, 11.658], [0.724, 8.425, 15.789], [6.963, 9.245, 11.01], [4.303, 9.523, 13.976], [3.28, 4.32, 17.449], [8.365, 10.102, 14.821], [2.526, 0.912, 14.593], [8.122, 1.018, 16.606], [7.471, 3.742, 12.426], [10.617, 10.324, 14.484]]}, "notes_on_the_results": {"known_limit": "Where our DFT code holds a lanthanide's 4f shell in the core, it uses pslibrary's PAW files with an added f projector. That projector was set by agreement with VASP, so a repeat in VASP isn't wholly independent. "}, "run_times": ["melt and quench of 2 cells with the learned potential PET-MAD, 64 runs (164 atoms): 2,217 to 6,336 s each on 4 vCPUs (AMD EPYC, Intel Xeon).", "r²SCAN relaxation in our DFT code, 128 runs (164 atoms): 153 to 1,060 s each on 16 vCPUs (AMD EPYC, Intel Xeon).", "HSE06 single point in our DFT code, 4 runs (164 atoms): 430 to 1,171 s each on 16 vCPUs (AMD EPYC, Intel Xeon)."]}